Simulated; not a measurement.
{"formula": "Ca10V6O25", "space_group": "P-6", "property": "Bader charges", "method": {"name": "r²SCAN, with Bader's analysis of the density", "program": "our DFT code", "known_error": "In our tests on over 100 crystals, our DFT code's and VASP's mean charges of an element differed by 0.01 e in the median, and by about 0.3 e at most, in perchlorates, where our DFT code's match a calculation with all the electrons."}, "notes": ["Sites are numbered by element in the order of the structure's list, and are given only where an element's atoms differ by 0.05 e or more.", "A Bader charge is not an oxidation state: in a salt it's usually smaller, and in an alloy it also counts how the atoms share the space.", "Our own script averages the atoms' charges, and gives any maximum of the density on a bond between two like atoms of a non-metal or metalloid to those atoms.", "The remaining notes are on the crystal's structure and ground state.", "In our tests on thirteen oxides of pentavalent V, the gap in r²SCAN was from 13% narrower than the measured one to 30% wider, and more often wider."], "caution": "The crystal's structure or ground state is in some doubt; see the notes after the results.", "structure": {"cell": {"a": 9.944, "c": 6.86}, "sites": [["Ca", "2g", 0, 0, 0.2448], ["Ca", "2h", "1/3", "2/3", 0.2512], ["Ca", "3j", 0.4591, 0.1013, 0], ["Ca", "3k", 0.3834, 0.3233, 0.5], ["V", "3j", 0.0862, 0.72, 0], ["V", "3k", 0.0264, 0.3044, 0.5], ["O", "1e", "2/3", "1/3", 0], ["O", "3j", 0.0241, 0.8504, 0], ["O", "3j", 0.19, 0.4749, 0], ["O", "3k", 0.076, 0.8802, 0.5], ["O", "3k", 0.1582, 0.4981, 0.5], ["O", "6l", 0.0215, 0.6002, 0.1979], ["O", "6l", 0.3436, 0.097, 0.3069]], "relaxed_in": "r²SCAN", "starting_structure": "a calculated one from the Materials Project"}, "values": {"mean_charges_e": {"Ca": 1.63, "V": 2.23, "O": -1.19}, "charges_of_unlike_sites_e": {"O1": -1.49, "O2": -1.16, "O3": -1.19, "O4": -1.24, "O5": -1.17, "O6": -1.17, "O7": -1.15}, "mean_basin_volumes_Å3": {"Ca": 12.6, "V": 7.4, "O": 16.4}}, "ground_state": {"method": "r²SCAN", "program": "our DFT code", "energy_above_hull_meV_per_atom": 0, "magnetic_order": "none"}, "notes_on_the_results": {"notes": ["The remaining notes are on the crystal's structure and ground state.", "The crystal's relaxation began in space group P3 with 41 atoms in the primitive cell, and ended within 0.03 Å of the higher symmetry of space group P-6.", "Learned potentials relaxed some other structures of this formula and put them higher, and DFT didn't calculate them, so one may still be lower."]}, "run_times": {"this_property": ["Our DFT code, r²SCAN single point with Bader charges (41 atoms, 72 k-points): 42 s on 16 vCPUs (AMD EPYC)."]}}